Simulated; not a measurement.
{"formula": "CoCO3", "space_group": "R-3c", "property": "the elastic constants, and the bulk, shear and Young's moduli, in HSE06", "method": {"name": "small strains in HSE06, starting from the crystal as relaxed in HSE06", "program": "dft", "run_in": "HSE06", "as_run": ["The DFT code strained the relaxed crystal in HSE06. Its stresses aren't corrected for its coarse k-mesh, since we make no such correction for a magnetic insulator."], "by_quantity": ["bulk modulus: HSE06, Hill's mean"], "in_general": "The crystal is relaxed in HSE06, with D3 dispersion if its ground state is in HSE06+D3 or has layers, chains or molecules, and strained slightly along each independent direction, in its magnetic order. Each cell's atoms are relaxed on a coarse k-mesh, and r²SCAN's change of stress on a fine one corrects for that, except in magnetic, correlated or nearly gapless insulators. The moduli are Hill's means at 0 K. The DFT code relaxes the crystal and each strained cell's atoms, and gives the stresses. Our own scripts combine them and fit the constants."}, "notes": ["The DFT code strained the relaxed crystal in HSE06. Its stresses aren't corrected for its coarse k-mesh, since we make no such correction for a magnetic insulator."], "values": {"bulk_modulus_in_HSE06_in_GPa": 128, "shear_modulus_in_HSE06_in_GPa": 60, "Young's_modulus_in_HSE06_in_GPa": 156}, "structure": {"cell": {"a": 4.66, "c": 14.995}, "sites": [["Co", "6b", 0, 0, 0], ["C", "6a", 0, 0, 0.25], ["O", "18e", 0.2745, 0, 0.25]], "relaxed_in": "HSE06", "starting_structure": "a measured one from the Crystallography Open Database"}, "notes_on_the_results": {"notes": ["Elastic constants in GPa (atoms relaxed under strains of about 1%, x along a and y in the plane of a and b): C₁₁ = 258, C₁₂ = 108, C₁₃ = 77.3, C₃₃ = 156, C₄₄ = 51.1, C₁₄ = 14.5.", "A polycrystal, by Hill's mean: bulk modulus 128 GPa, shear modulus 60.1 GPa, Young's modulus 156 GPa, Poisson's ratio 0.30."]}, "run_times": {"this_calculation": ["HSE06 relaxation in a fixed cell for the elastic constants, 5 runs (10 atoms, 4×4×4 k-mesh, spin-polarised): from 24 s (1 step) to 4.9 min (6 steps) on 16 vCPUs (AMD EPYC), summing to 15 min.", "HSE06 relaxation in a fixed cell for the elastic constants, with its SCF unconverged (10 atoms, 4×4×4 k-mesh, spin-polarised): 41 s on 16 vCPUs (Intel Xeon).", "Together these used 4.1 vCPU-hours."]}}